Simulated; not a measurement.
{"formula": "La2Al2Ge", "space_group": "Cmcm", "property": "plasma frequency and Fermi velocity", "method": {"name": "r²SCAN", "program": "The DFT code and BoltzTraP2 26.3.1", "known_error": "In our tests on 28 metals, its plasma frequencies missed the measured ones by 13% in the median and were mostly too high, most of all in the magnets Fe and FeSn, at 1.7 and 2.6 times the measured."}, "notes": ["BoltzTraP2 interpolated the bands from 162 irreducible k-points. The sums over the Fermi surface are at 300 K, without spin–orbit coupling. The plasma frequency is Drude's, unscreened. All electrons are taken to have one mean free path λ, which isn't calculated. Correlations that make electrons heavier are left out.", "These are the figures of the magnetic order that is given, and can change much with that order.", "The remaining notes are on the crystal's structure and ground state.", "r²SCAN can give a metal moments that are too large, or that the real one lacks, and can choose the wrong order."], "caution": "The crystal's structure or ground state is in some doubt; see the notes after the results.", "structure": {"cell": {"a": 4.17, "b": 27.111, "c": 4.58}, "sites": [["La", "4c", 0, 0.0744, 0.25], ["La", "4c", 0, 0.705, 0.25], ["Al", "4c", 0, 0.3814, 0.25], ["Al", "4c", 0, 0.4766, 0.25], ["Ge", "4c", 0, 0.8268, 0.25]], "relaxed_in": "r²SCAN", "starting_structure": "a calculated one from the Materials Project"}, "values": {"plasma_frequency_eV": 2.6, "rms_fermi_velocity_1e5_m_per_s": 4.08, "resistivity_times_mean_free_path_1e-16_ohm_m2": 31.2, "lowest_plasma_frequency_eV": 1.6, "highest_plasma_frequency_eV": 3.66, "resistivity_times_mean_free_path_along_best_axis_1e-16_ohm_m2": 15.9, "resistivity_times_mean_free_path_along_worst_axis_1e-16_ohm_m2": 81.1, "spin_polarisation_of_current_percent": 34}, "ground_state": {"method": "r²SCAN", "program": "dft", "energy_above_hull_meV_per_atom": 2, "magnetic_order": "ferromagnetic", "kind_of_order_is_decided_in_this_method": false}, "notes_on_the_results": {"notes": ["The plasma frequency is 3.66 eV along a, 2.07 along c and 1.60 along b, with a root mean square of 2.60.", "The resistivity times λ is 15.9 × 10⁻¹⁶ Ω m² along a, 47.6 along c and 81.1 along b, with a harmonic mean of 31.2.", "The mean plasma frequency is 2.13 eV for the majority spin and 1.49 eV for the minority spin, which add in squares. In these sums the two spins have 0.23 and 0.17 states per eV and atom, with root-mean-square velocities of 4.40 and 3.59 × 10⁵ m/s. With one relaxation time, the current's spin polarisation is 34%, in favour of the majority spin.", "The remaining notes are on the crystal's structure and ground state.", "The magnetic order is undecided, since the lowest states are too close to rank with confidence."]}, "run_times": {"this_property": ["r²SCAN single point with band energies, 3 runs (10 atoms, 432 k-points, spin-polarised): from 32 s (bands at 162 k-points) to 41 s (bands at 320 k-points) on 16 vCPUs (AMD EPYC), summing to 1.9 min.", "BoltzTraP2, band interpolation and Boltzmann transport, 2 runs (10 atoms, 12 bands): 3 s (162 irreducible k-points) and 5 s (81 irreducible k-points) on 4 vCPUs (Intel Xeon).", "Together these used 30 vCPU-minutes."]}}